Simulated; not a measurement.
{"formula": "C8H12N2O3", "space_group": "P-1", "property": "Bader charges", "method": {"name": "r²SCAN+rVV10, with Bader's analysis of the density", "program": "our DFT code", "known_error": "In our tests on over 100 crystals, our DFT code's and VASP's mean charges of an element differed by 0.01 e in the median, and by about 0.3 e at most, in perchlorates, where our DFT code's match a calculation with all the electrons."}, "notes": ["Sites are numbered by element in the order of the structure's list, and are given only where an element's atoms differ by 0.05 e or more.", "A Bader charge is not an oxidation state: in a salt it's usually smaller, and in an alloy it also counts how the atoms share the space.", "Our own script averages the atoms' charges, and gives any maximum of the density on a bond between two like atoms of a non-metal or metalloid to those atoms.", "The remaining notes are on the crystal's structure and ground state.", "In a crystal of molecules, the gap in r²SCAN+rVV10 was typically 35 to 45% narrower than by G₀W₀ in our tests."], "values": {"mean_charges_e": {"C": 0.34, "H": 0.21, "O": -1.06, "N": -1.02}, "charges_of_unlike_sites_e": {"C1": -0.01, "C2": 0.03, "C3": -0.01, "C4": 1.48, "C5": 0.88, "C6": 0.41, "C7": -0.09, "C8": 0.01, "H1": 0.07, "H2": 0.62, "H3": 0.15, "H4": 0.13, "H5": 0.12, "H6": 0.61, "H7": 0.07, "H8": 0.05, "H9": 0.05, "H10": 0.5, "H11": 0.08, "H12": 0.05, "O1": -1.26, "O2": -1.24, "O3": -0.68, "N1": -0.7, "N2": -1.34}, "mean_basin_volumes_Å3": {"C": 9.1, "H": 5.0, "O": 17.4, "N": 11.3}}, "structure": {"cell": {"a": 6.789, "b": 7.317, "c": 9.079, "alpha": 97.39, "beta": 93.5, "gamma": 109.06}, "sites": [["C", "2i", 0.1579, 0.2666, 0.0463], ["C", "2i", 0.1972, 0.4411, 0.1414], ["C", "2i", 0.1909, 0.2679, 0.8972], ["C", "2i", 0.2832, 0.8506, 0.3081], ["C", "2i", 0.2723, 0.6164, 0.0858], ["C", "2i", 0.2616, 0.4431, 0.8421], ["C", "2i", 0.3242, 0.0633, 0.3576], ["C", "2i", 0.2928, 0.4536, 0.6827], ["H", "2i", 0.101, 0.1304, 0.0903], ["H", "2i", 0.1633, 0.8192, 0.5703], ["H", "2i", 0.1705, 0.4447, 0.2574], ["H", "2i", 0.1633, 0.1344, 0.8193], ["H", "2i", 0.1726, 0.087, 0.3552], ["H", "2i", 0.2142, 0.8311, 0.7416], ["H", "2i", 0.1992, 0.5312, 0.6336], ["H", "2i", 0.2449, 0.3053, 0.6214], ["H", "2i", 0.3965, 0.1038, 0.4728], ["H", "2i", 0.3797, 0.91, 0.1017], ["H", "2i", 0.4226, 0.1539, 0.2861], ["H", "2i", 0.4567, 0.5304, 0.6697], ["O", "2i", 0.1352, 0.8735, 0.6675], ["O", "2i", 0.2151, 0.7263, 0.3885], ["O", "2i", 0.3705, 0.7833, 0.8888], ["N", "2i", 0.3029, 0.615, 0.9373], ["N", "2i", 0.3213, 0.8022, 0.1642]], "relaxed_in": "r²SCAN+rVV10", "starting_structure": "a measured one from the Crystallography Open Database"}, "ground_state": {"method": "r²SCAN+rVV10", "program": "our DFT code", "energy_above_hull_meV_per_atom": 200, "magnetic_order": "none"}, "notes_on_the_results": {"notes": ["The remaining notes are on the crystal's structure and ground state.", "Its volume ends 9% smaller and its cell's b ends 7% shorter than in the measured structure from which it began. The calculation leaves out thermal and zero-point expansion."]}, "run_times": {"this_property": ["Our DFT code, r²SCAN+rVV10 single point with Bader charges (50 atoms, 100 k-points): 33 s on 16 vCPUs (Intel Xeon)."]}}